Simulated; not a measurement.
{"formula": "Ce3Ni2B2N3", "space_group": "I4/mmm", "property": "plasma frequency and Fermi velocity", "method": {"name": "r²SCAN", "program": "The DFT code and BoltzTraP2 26.3.1", "known_error": "In our tests on 28 metals, its plasma frequencies missed the measured ones by 13% in the median and were mostly too high, most of all in the magnets Fe and FeSn, at 1.7 and 2.6 times the measured."}, "notes": ["BoltzTraP2 interpolated the bands from 456 irreducible k-points. The sums over the Fermi surface are at 300 K, without spin–orbit coupling. The plasma frequency is Drude's, unscreened. All electrons are taken to have one mean free path λ, which isn't calculated. Correlations that make electrons heavier are left out.", "These are the figures of the magnetic order that is given, and can change much with that order.", "Where Ce's 4f states lie at the Fermi level, their correlation can make the real velocity and plasma frequency far lower.", "The remaining notes are on the crystal's structure and ground state.", "r²SCAN leaves the 4f electron of trivalent Ce at the Fermi level, which can make an insulator a metal. A partly filled 4f shell has several states in r²SCAN, and a calculation can end in one that is up to 0.1 eV per atom above the lowest.", "r²SCAN can give a metal moments that are too large, or that the real one lacks, and can choose the wrong order."], "caution": "The crystal's structure or ground state is in some doubt; see the notes after the results.", "values": {"plasma_frequency_eV": 2.99, "rms_fermi_velocity_1e5_m_per_s": 2.86, "resistivity_times_mean_free_path_1e-16_ohm_m2": 17.5, "lowest_plasma_frequency_eV": 2.11, "highest_plasma_frequency_eV": 3.34, "resistivity_times_mean_free_path_along_best_axis_1e-16_ohm_m2": 14.4, "resistivity_times_mean_free_path_along_worst_axis_1e-16_ohm_m2": 30.7, "spin_polarisation_of_current_percent": -47}, "structure": {"cell": {"a": 3.577, "c": 20.243}, "sites": [["Ce", "2a", 0, 0, 0], ["Ce", "4e", 0, 0, 0.3724], ["Ni", "4d", 0, 0.5, 0.25], ["B", "4e", 0, 0, 0.1923], ["N", "2b", 0, 0, 0.5], ["N", "4e", 0, 0, 0.1198]], "relaxed_in": "r²SCAN", "starting_structure": "a calculated one from the Materials Project"}, "ground_state": {"method": "r²SCAN", "program": "dft", "energy_above_hull_meV_per_atom": 0, "magnetic_order": "ferromagnetic", "kind_of_order_is_decided_in_this_method": false}, "notes_on_the_results": {"notes": ["The plasma frequency is 3.34 eV in the ab plane and 2.11 along c, with a root mean square of 2.99.", "The resistivity times λ is 14.4 × 10⁻¹⁶ Ω m² in the ab plane and 30.7 along c, with a harmonic mean of 17.5.", "The mean plasma frequency is 1.54 eV for the majority spin and 2.56 eV for the minority spin, which add in squares. In these sums the two spins have 0.27 and 0.27 states per eV and atom, with root-mean-square velocities of 2.10 and 3.45 × 10⁵ m/s. With one relaxation time, the current's spin polarisation is 47%, in favour of the minority spin.", "The remaining notes are on the crystal's structure and ground state.", "The magnetic order is undecided, since the lowest states are too close to rank with confidence."]}, "run_times": {"this_property": ["r²SCAN single point with band energies, 5 runs (10 atoms, 784 k-points, spin-polarised): from 69 s (bands at 320 k-points) to 1.7 min (bands at 456 k-points) on 16 vCPUs (AMD EPYC), summing to 6.9 min.", "BoltzTraP2, band interpolation and Boltzmann transport, 3 runs (10 atoms, 17 bands): from 8 s (72 irreducible k-points) to 8 s (456 irreducible k-points) on 4 vCPUs, summing to 24 s.", "Together these used 1.9 vCPU-hours."]}}